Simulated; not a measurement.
{"formula": "LiMg2Rh", "space_group": "Fm-3m", "property": "orbital make-up of the electronic states", "method": {"name": "r²SCAN, with Löwdin's projections of the states", "program": "our DFT code", "known_error": "In our tests on 61 crystals, our DFT code and VASP agreed within 0.05 eV on a centre and 1 point on a share nine times in ten, but another choice of orbitals often changes a share by 10 to 60% of itself, and typically moves a centre by 0.1 eV, or by 0.3 for an early metal's d and 0.7 for a metal's p."}, "notes": ["Our DFT code projects the states on free atoms' orbitals, made orthogonal by Löwdin's method, and our own script averages over energy, so counts and shares are approximate.", "A shell's centre is the mean energy of the middle 80% of its filled states, over all its element's atoms, and its marks are the means around their 10% and 90% points. Its count includes its share of the bonds, so a formally empty shell has one too.", "Energies are from the Fermi level, and states are counted down to −12 eV. A shell may have gaps between its marks, so its centre is a mean and needn't be a level. Weight in a distant band can pull a mark far out, and the centre too.", "Densities of states are of both spins, and are converged to about 5%, except beside narrow peaks and in dips. Those at the Fermi level are averaged over about 0.1 eV, so beside a steep edge they take in its tail."], "caution": "Some of these results are doubtful; see the notes after them.", "values": {"filled_shells": {"Rh 4d": {"electrons_per_atom": 9.1, "centre_eV": -1.95, "lower_mark_eV": -2.9, "upper_mark_eV": -1.2}}, "states_at_the_fermi_level_per_eV_per_atom": 0.33, "mean_states_per_eV_per_atom_in_ranges_from_the_fermi_level": {"−1.5 to 0 eV": 0.58, "−0.3 to 0 eV": 0.37, "0 to 0.3 eV": 0.32, "0 to 1.5 eV": 0.35}, "shares_at_the_fermi_level_percent": {"Rh 4d": 26, "the rest": 74}, "states_at_the_fermi_level_per_eV_per_atom_of_its_element": {"Rh 4d": 0.35}}, "structure": {"cell": {"a": 6.341}, "sites": [["Li", "4a", 0, 0, 0], ["Mg", "8c", 0.25, 0.25, 0.25], ["Rh", "4b", 0.5, 0.5, 0.5]], "relaxed_in": "r²SCAN", "starting_structure": "a calculated one from the Open Quantum Materials Database"}, "ground_state": {"method": "r²SCAN", "program": "our DFT code", "energy_above_hull_meV_per_atom": 0, "magnetic_order": "none"}, "notes_on_the_results": {"notes": ["Within 1.5 eV of the Fermi level the density of states, per eV and atom and averaged over about 0.1 eV, is highest (2.37) at the lower end of that range. Within 1.5 eV of the Fermi level it is lowest (0.27) at −0.55 eV.", "The rest of the states lies in shells that aren't named, such as most elements' outer s, or in no orbital, as between the atoms. At the Fermi level it is so large that the named shells are a poor description. Most metals' empty p shells aren't projected on, so their neighbours' counts and shares take in part of that weight."]}, "run_times": {"this_property": ["Our DFT code, r²SCAN single point with density of states (4 atoms, 10×10×10 k-mesh, 18×18×18 k-mesh for the density of states): 14 s on 4 vCPUs (Intel Xeon)."]}}